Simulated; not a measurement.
{"formula": "Ti2NiIr2AuAl2", "space_group": "P-4m2", "property": "magnetic ground state among collinear orders", "method": {"name": "r²SCAN", "program": "dft", "known_error": "On metals of V to Ni other than oxides and halides in our tests, it told rightly whether a magnet has a net moment or is an antiferromagnet in 82 of 96, made strong magnets' net moments 14% too large on average, and gave moments to 13 of 22 that have no magnetic order. Its competing phases and elements may have used any of our builds. Put on one zero, their energies agreed within 0.13 meV per atom in nine of ten, but about one magnetic run in fifty ended in another state."}, "notes": ["The moments are spins alone, and a site's is that within a sphere whose radius is about 0.4 of its atom's shortest bond.", "A label such as Ir1 counts that element's sites, in the structure's order.", "The values with spin–orbit coupling rest on a further run, with no atom moved and the spins started along c. All the others leave it out.", "The polarisation is averaged over about 0.1 eV.", "Moments that are too large can reverse the polarisation's sign, as they do in iron.", "In our tests r²SCAN made most magnetic metals' net moments too large, a few by over half. A weak moment can be several times too large, and even a large one may not be real."], "caution": "Some of these results are doubtful; see the notes after them.", "values": {"magnetic_order": "ferromagnetic", "kind_of_order_is_decided_in_this_method": false, "net_moment_μB_per_formula_unit": 0.98, "magnetisation_T": 0.1, "site_moments_μB": {"Ti": 0.14, "Ni": 0.57, "Ir1": 0.1}, "spin_polarisation_at_fermi_level_percent": 37, "with_spin_orbit": {"sizes_of_spin_moments_μB": {"Ni": 0.57}, "net_spin_moment_μB_per_formula_unit": 1.0}, "without_it_on_the_same_k_points": {"sizes_of_spin_moments_μB": {"Ni": 0.58}, "net_spin_moment_μB_per_formula_unit": 1.02}, "list_of_orders": [{"order": "parallel spins", "energy_meV_per_magnetic_atom": 0}, {"order": "spins opposed in none of the Ni–Ni pairs at 4.03 Å and all at 7.07 Å", "energy_meV_per_magnetic_atom": 1.3}, {"order": "spins opposed in all of the Ni–Ni pairs at 4.03 Å and all at 7.07 Å", "energy_meV_per_magnetic_atom": 7.0}, {"order": "spins opposed in all of the Ni–Ni pairs at 4.03 Å and none at 7.07 Å", "energy_meV_per_magnetic_atom": 7.1}]}, "structure": {"cell": {"a": 4.032, "c": 7.068}, "sites": [["Ti", "2g", 0, 0.5, 0.2335], ["Ni", "1a", 0, 0, 0], ["Ir", "1b", 0.5, 0.5, 0], ["Ir", "1d", 0, 0, 0.5], ["Au", "1c", 0.5, 0.5, 0.5], ["Al", "2g", 0, 0.5, 0.7665]], "relaxed_in": "r²SCAN", "starting_structure": "a calculated one from the Open Quantum Materials Database"}, "ground_state": {"method": "r²SCAN", "program": "dft", "energy_above_hull_meV_per_atom": 89}, "notes_on_the_results": {"notes": ["By their coarse meshes of k-points, the list's energies can be several meV off.", "The magnetic order is undecided, since the lowest states are too close to rank with confidence. One of them has opposed spins and no net moment, and the values are for another.", "This is the lowest state found from eight collinear starts. The list's distances and energies, per Ni, are from rougher runs with fewer k-points, on the structure relaxed from parallel spins. With the full k-points, and relaxed only where that promised a gain, the best other state lies 0.6 meV per Ni higher. The list leaves out further states, from +10.6 up."]}}